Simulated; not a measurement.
{"formula": "In2AlAs3", "space_group": "I-4m2", "property": "point defect", "of": {"defect": "Er on In's site"}, "method": {"name": "r²SCAN+rVV10 supercell at one k-point, searched from several starting structures in PBEsol, corrected for its size, and set against HSE06's band edges, with the 4f electrons of Er held in the core, as many as Er³⁺ has", "program": "VASP 6.6.1, with our DFT code for the band edges and the permittivity, and pydefect 0.10.1 for the correction", "known_error": "This sort of defect wasn't checked systematically, but donors' levels deeper than 0.1 eV were 0.4 eV from measured ones on average, and anion vacancies' 0.6 eV; any level at which the 4f shell of Er gains or loses an electron is missing, and so is any charge that needs one; formation energies were 0.5 eV off for Schottky and Frenkel pairs, nearly all in halides, and a like calculation of neutral oxygen vacancies was 0.8 eV off."}, "notes": ["Charges from +2 to −2 were calculated, in a supercell of 54 atoms whose images lie 12.6 Å apart. There, at one mean-value k-point, away from Γ, VASP relaxed 17 defect structures with PBEsol, and then, with r²SCAN+rVV10, the best at each charge that the defect held. A relaxation stops, often at its first step in the second functional, once it is predicted to gain under 4 meV more in the first or 8 meV in the second, and that gain is counted. One that runs out of steps may have up to 50 meV left. The size correction (after Kumagai and Oba) uses a static permittivity of 12.9 to 13.2 by axis.", "The 4f electrons of Er are held in the core, so any band edge, level or trapping that they would bring is left out.", "An electron that might trap itself beside it wasn't sought. Only the nearest neighbours are listed, so longer bonds may be left out."], "caution": "Some of these results are doubtful; see the notes after them.", "values": {"host_band_gap_eV": 1.12, "stable_charges": [0], "transition_levels": [], "formation_energy_with_fermi_level_at_valence_band_top_eV": {"0": 1.76}, "formation_energy_with_fermi_level_in_mid_gap_eV": 1.76, "growth_for_these_energies": {"favours_the_defect": "most", "chemical_potentials_from_elements_at_0_K_eV": {"Er": -2.91, "In": 0.0}, "in_equilibrium_with": ["the phases into which the crystal would decompose, in its place", "solid InAs from the Materials Project", "solid ErAs from the Materials Project"]}}, "structure": {"cell": {"a": 4.196, "c": 17.837}, "sites": [["In", "4e", 0, 0, 0.3374], ["Al", "2a", 0, 0, 0], ["As", "2c", 0, 0.5, 0.25], ["As", "4f", 0, 0.5, 0.5742]], "relaxed_in": "r²SCAN+rVV10", "starting_structure": "a calculated one, made by putting other elements into a structure from the Materials Project or the Crystallography Open Database and relaxing it with the learned potential PET-OMat"}, "ground_state": {"method": "r²SCAN+rVV10", "program": "our DFT code", "energy_above_hull_meV_per_atom": 13, "magnetic_order": "none"}, "notes_on_the_results": {"notes": ["Aligned by the mean electrostatic potential, HSE06's valence-band top lies 0.17 eV below r²SCAN+rVV10's, and its conduction-band bottom 0.12 eV above r²SCAN+rVV10's, whose gap is 0.83 eV with the supercell's settings. Unless it is said below, a deep level stays put while those edges move, so its depth changes by that edge's shift.", "The defect is neutral at every Fermi level, with no level in the gap.", "At a charge of 0, it has 4 As at 2.69 to 2.73 Å, where In had 4 As at 2.62 Å.", "These energies put the crystal 13 meV per atom above its competing phases of other formulas, which is within the functional's error, so it is taken as level with them, which narrows the chemical potentials' range or fixes them.", "With the Fermi level at the valence-band top, the formation energy is 2.99 eV at a charge of +2. By these runs that charge is never stable, and in a larger cell the defect may not keep it.", "The remaining notes are on the crystal's structure and ground state.", "At its size, the gap in r²SCAN+rVV10 is typically 20 to 40% too narrow, by our tests, and can be under half the real one."]}, "run_times": {"this_property": ["Our DFT code, r²SCAN single point, 2 runs (6 atoms): 9 s (243 k-points) and 10 s (64 k-points) on 4 vCPUs (AMD EPYC).", "Our DFT code, r²SCAN single point with band energies, 2 runs (6 atoms, 144 k-points): 7 s (bands at 3 k-points) and 16 s (bands at 87 k-points) on 4 vCPUs (AMD EPYC).", "Our DFT code, HSE06 single point (6 atoms, 147 k-points): 22 s on 16 vCPUs (AMD EPYC 9R45).", "Our DFT code, r²SCAN single point with band energies (6 atoms, 147 k-points, bands at 4 k-points): 6 s on 4 vCPUs (AMD EPYC 9R45).", "Our DFT code, r²SCAN DFPT Γ-point phonons, permittivity and Born charges with their ground state (6 atoms, 144 k-points, 576-point k-mesh for the density and further k-points of its own for the field's response): 3.1 min on 4 vCPUs (Intel Xeon 6975P-C).", "pydefect, finite-size charge corrections, 14 runs: 2 to 3 s each on 4 vCPUs (AMD EPYC), summing to 36 s.", "Its runs, timed or not, include those on the perfect crystal, and any on an element, but not those behind its hull of competing phases."]}}